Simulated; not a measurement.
{"formula": "GeV(BO3)2", "space_group": "R-3", "property": "Bader charges", "method": {"name": "r²SCAN+U (U = 1 eV on V), with Bader's analysis of the density", "program": "our DFT code", "known_error": "In our tests on over 100 crystals, our DFT code's and VASP's mean charges of an element differed by 0.01 e in the median, and by about 0.3 e at most, in perchlorates, where our DFT code's match a calculation with all the electrons."}, "notes": ["A Bader charge is not an oxidation state: in a salt it's usually smaller, and in an alloy it also counts how the atoms share the space.", "Our own script averages the atoms' charges, and gives any maximum of the density on a bond between two like atoms of a non-metal or metalloid to those atoms.", "The remaining notes are on the crystal's structure and ground state.", "In our tests on oxides, the gap in r²SCAN with a U missed measured ones by 0.5 eV on average, and was about as often too wide as too narrow.", "r²SCAN+U can choose the wrong magnetic order, or give one to a crystal that really has none."], "structure": {"cell": {"a": 4.612, "c": 14.613}, "sites": [["Ge", "3a", 0, 0, 0], ["V", "3b", 0, 0, 0.5], ["B", "6c", 0, 0, 0.2596], ["O", "18f", 0.0223, 0.383, 0.4092]], "relaxed_in": "r²SCAN+U (U = 1 eV on V)", "starting_structure": "a calculated one from the Open Quantum Materials Database"}, "values": {"mean_charges_e": {"Ge": 2.61, "V": 1.59, "B": 2.43, "O": -1.51}, "mean_basin_volumes_Å3": {"Ge": 6.0, "V": 10.1, "B": 1.4, "O": 11.8}}, "ground_state": {"method": "r²SCAN+U", "program": "our DFT code", "energy_above_hull_meV_per_atom": 38, "magnetic_order": "antiferromagnetic"}, "run_times": {"this_property": ["Our DFT code, r²SCAN+U single point with Bader charges (20 atoms, 224 k-points, spin-polarised): 46 s on 16 vCPUs (AMD EPYC)."]}}